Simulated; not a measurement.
{"formula": "ZrPd4Pt3", "space_group": "Immm", "property": "optical response and colour of a metal", "method": {"name": "r²SCAN", "program": "dft", "known_error": "In our tests on 21 metals, its reflectance near 633 nm missed the measured one by 4 percentage points in the median, but by 19 to 28 in copper, TiN and AuAl₂, and in an earlier test by 38 in VN."}, "notes": ["The spectrum is that of independent particles, without local fields or spin–orbit coupling. The free electrons' damping isn't calculated, but taken as 0.1 eV. The transitions between bands are smeared by 0.1 eV, and their lifetimes, which would smooth peaks and dips, are left out.", "A reflectance is a flat surface's at normal incidence, and the colour is that of its mirror reflection in daylight. They and ε are means over polarisations. The film is free-standing and has that mean ε, and the sunlight is AM1.5G. The sphere is far smaller than the wavelength, and a value for a range is a mean over photon energy.", "The lowest plasmon is taken as the first energy at which ε₁ rises through zero with an ε₂ under 2, or under 5 if that zero is sharp. The strongest peak of energy loss can lie far higher. Over 8 eV ε₁ often grazes zero, so the plasmon can be many eV wide, and another zero could have counted. Its energy hasn't been tested against measurement."], "values": {"unscreened_plasma_energy_of_free_electrons_eV": 4.04, "least_unscreened_plasma_energy_over_polarisations_eV": 3.33, "polarisation_of_plasmon_and_onset": "along a", "lowest_plasmon_eV": 22.42, "interband_onset_eV": null, "reflectance_percent": {"450 nm": 57, "550 nm": 67, "633 nm": 67, "650 nm": 66}, "permittivity_at_633_nm": {"ε1": -9.3, "ε2": 34}, "interband_ε2": {"0.5 eV": 62, "0.75 eV": 55, "1 eV": 51, "1.25 eV": 46, "1.5 eV": 40, "2 eV": 33, "3 eV": 16, "5 eV": 7.7}, "plasmonic_quality_−ε1/ε2_at_633_nm": 0.27, "colour_CIELAB": {"L*": 85, "a*": -1, "b*": 8, "C*": 8}, "sunlight_absorbed_by_an_opaque_piece_percent": 35, "daylight_through_a_10_nm_film_percent": 16, "width_of_hyperbolic_range_eV": 0.0, "absorption_of_a_small_sphere_in_water_um2_per_um3": {"400 to 700 nm": 13, "700 to 1350 nm": 3.3}, "mean_interband_ε2_from_800_to_2500_nm": 50}, "structure": {"cell": {"a": 3.943, "b": 4.03, "c": 15.748}, "sites": [["Zr", "2a", 0, 0, 0], ["Pd", "4i", 0, 0, 0.2528], ["Pd", "4j", 0.5, 0, 0.1256], ["Pt", "2c", 0.5, 0.5, 0], ["Pt", "4j", 0.5, 0, 0.3762]], "relaxed_in": "r²SCAN", "starting_structure": "a guess, made by putting other elements into another crystal's structure, and relaxing or resizing it with learned potentials"}, "ground_state": {"method": "r²SCAN", "program": "dft", "energy_above_hull_meV_per_atom": 0, "magnetic_order": "none"}, "notes_on_the_results": {"notes": ["The free electrons' plasma energy is 4.04 eV (4.5 along a, 4.2 along b and 3.3 along c). The plasmon is given for light polarised along a, where the crystal conducts best. That polarisation's ε₁ first rises through zero at 0.92 eV, but with an ε₂ of 53 that is too damped to count as a plasmon. The lowest zero that is sharp, or has little loss, is the plasmon at 22.42 eV.", "For light polarised along a, the ε₂ of the transitions between bands is already over 1 at 0.3 eV, the lowest energy that is looked at, so no onset is given. A clear window, in which it stays under 1 just above the plasmon, is looked for only where the plasmon lies under 5 eV.", "At 633 nm, depending on the polarisation, it reflects 69% along a, 64% along b and 68% along c, a contrast of 5 points.", "The absorption of a small sphere of it in water has no strong, clear peak between 0.5 and 5 eV, but rises to 68 μm² per μm³ by 5 eV. The sphere's plasmon needs ε₁ near −3.5 and a small ε₂.", "From 0.56 eV to 1.70 eV, ε₁ is negative for one polarisation and positive for another. But to count as hyperbolic it has to be larger in size than ε₂ in both, and no such range is 0.05 eV wide. Within that stretch it comes nearest at 1.12 eV, where ε is −1.3 + 52i along a, −12 + 42i along b and 14 + 49i along c."]}, "run_times": {"this_property": ["r²SCAN single point with independent-particle optics (8 atoms, 512 k-points, 79 empty bands, k·p interpolation between the k-points): 30 min on 4 vCPUs (AMD EPYC)."]}}